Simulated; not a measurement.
{"formula": "CsMnS2", "space_group": "C2/c", "property": "orbital make-up of the electronic states", "method": {"name": "r²SCAN+rVV10, with Löwdin's projections of the states", "program": "our DFT code", "known_error": "In our tests on 61 crystals, our DFT code and VASP agreed within 0.05 eV on a centre and 1 point on a share nine times in ten, but another choice of orbitals often changes a share by 10 to 60% of itself, and typically moves a centre by 0.1 eV, or by 0.3 for an early metal's d and 0.7 for a metal's p."}, "notes": ["Our DFT code projects the states on free atoms' orbitals, made orthogonal by Löwdin's method, and our own script averages over energy, so counts and shares are approximate.", "A shell's centre is the mean energy of the middle 80% of its filled states, over all its element's atoms, and its marks are the means around their 10% and 90% points. Its count includes its share of the bonds, so a formally empty shell has one too.", "Energies are from the valence-band top, and states are counted down to −12 eV, or −17 for Cs 5p and S 3p. A shell may have gaps between its marks, so its centre is a mean and needn't be a level. Weight in a distant band can pull a mark far out, and the centre too.", "The shares of the highest filled and the lowest empty state are means over any states that are degenerate with them. Those within 0.3 eV can differ, since a flatter band nearby can outweigh that state.", "The rest of the states lies in shells that aren't named, such as most elements' outer s, or in no orbital, as between the atoms. Most metals' empty p shells aren't projected on, so their neighbours' counts and shares take in part of that weight.", "The empty d shell of Cs isn't projected on, so the other atoms' shares take in part of that weight.", "These states are calculated without spin–orbit coupling, which would split Cs 5p.", "The remaining notes are on the crystal's structure and ground state.", "Without a U, the gap in r²SCAN+rVV10 of a compound with moments on an open d shell can be several times too narrow.", "r²SCAN+rVV10 can choose the wrong magnetic order, or give one to a crystal that really has none."], "structure": {"cell": {"a": 7.687, "b": 11.629, "c": 5.771, "beta": 111.24}, "sites": [["Cs", "4e", 0, 0.1543, 0.25], ["Mn", "4e", 0, 0.505, 0.25], ["S", "8f", 0.1997, 0.4169, 0.1026]], "relaxed_in": "r²SCAN+rVV10", "starting_structure": "a calculated one, made by putting other elements into a structure from the Materials Project or the Crystallography Open Database and relaxing it with the learned potential PET-OMat"}, "values": {"filled_shells": {"Cs 5p": {"electrons_per_atom": 6.0, "centre_eV": -8.17, "lower_mark_eV": -8.4, "upper_mark_eV": -8.0}, "Mn 3d": {"electrons_per_atom": 5.4, "centre_eV": -2.61, "lower_mark_eV": -4.1, "upper_mark_eV": -0.6}, "S 3p": {"electrons_per_atom": 4.9, "centre_eV": -2.53, "lower_mark_eV": -4.1, "upper_mark_eV": -0.6}}, "shares_within_0.3_eV_of_the_valence_band_top_percent": {"S 3p": 63, "Mn 3d": 33, "the rest": 3}, "shares_within_0.3_eV_of_the_conduction_band_bottom_percent": {"S 3p": 48, "Mn 3d": 45, "the rest": 7}, "shares_of_the_highest_filled_state_percent": {"S 3p": 69, "Mn 3d": 28, "the rest": 3}, "shares_of_the_lowest_empty_state_percent": {"Mn 3d": 47, "S 3p": 44, "the rest": 9}}, "ground_state": {"method": "r²SCAN+rVV10", "program": "our DFT code", "energy_above_hull_meV_per_atom": 39, "magnetic_order": "antiferromagnetic"}, "notes_on_the_results": {"notes": ["The highest energy at which Cs 5p holds most of the states is −7.95 eV, and the next band begins 3.15 eV above that."]}, "run_times": {"this_property": ["Our DFT code, r²SCAN+rVV10 single point with density of states (16 atoms, 72 k-points, 440-point k-mesh for the density of states, spin-polarised): 1.8 min on 16 vCPUs (Intel Xeon)."]}}